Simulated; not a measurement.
{"formula": "Cu2AuF8", "space_group": "C2/m", "property": "magnetic ground state among collinear orders", "method": {"name": "r²SCAN+rVV10", "program": "dft", "known_error": "On insulators without a U in our tests, it told rightly whether a magnet has a net moment or is an antiferromagnet in 124 of 135, missed measured ordered moments by 0.4 μB on average, and gave an order to 9 of 22 that really have none. Its competing phases and elements may have used any of our builds. Put on one zero, their energies agreed within 0.13 meV per atom in nine of ten, but about one magnetic run in fifty ended in another state."}, "notes": ["The moments are spins alone, and a site's is that within a sphere whose radius is about 0.4 of its atom's shortest bond.", "A label such as F2 counts that element's sites, in the structure's order.", "The values with spin–orbit coupling rest on a further run, with no atom moved and the spins started along c. All the others leave it out.", "Without a U, the gap in r²SCAN+rVV10 of a compound with moments on an open d shell can be several times too narrow."], "caution": "Some of these results are doubtful; see the notes after them.", "values": {"magnetic_order": "ferromagnetic", "kind_of_order_is_decided_in_this_method": false, "net_moment_μB_per_formula_unit": 1.0, "magnetisation_T": 0.081, "site_moments_μB": {"Cu": 0.4, "F2": 0.05}, "with_spin_orbit": {"sizes_of_spin_moments_μB": {"Cu": 0.41}, "net_spin_moment_μB_per_formula_unit": 1.01}, "without_it_on_the_same_k_points": {"sizes_of_spin_moments_μB": {"Cu": 0.4}, "net_spin_moment_μB_per_formula_unit": 1.0}, "list_of_orders": [{"order": "spins opposed in none of the Cu–Cu pairs at 2.89 Å, half at 3.34 Å, half at 5.91 Å and none at 6.39 Å", "energy_meV_per_magnetic_atom": -0.7}, {"order": "parallel spins", "energy_meV_per_magnetic_atom": 0}, {"order": "spins opposed in none of the Cu–Cu pairs at 2.89 Å, all at 3.34 Å, all at 5.91 Å and none at 6.39 Å", "energy_meV_per_magnetic_atom": 0.0}, {"order": "spins opposed in none of the Cu–Cu pairs at 2.89 Å, half at 3.34 Å, half at 5.91 Å and all at 6.39 Å", "energy_meV_per_magnetic_atom": 0.2}, {"order": "spins opposed in all of the Cu–Cu pairs at 2.89 Å, half at 3.34 Å, half at 5.91 Å and none at 6.39 Å", "energy_meV_per_magnetic_atom": 53}]}, "structure": {"cell": {"a": 8.862, "b": 4.983, "c": 8.779, "beta": 132.25}, "sites": [["Cu", "4i", 0.0821, 0, 0.4029], ["Au", "2a", 0, 0, 0], ["F", "4i", 0.1634, 0, 0.6695], ["F", "4i", 0.3281, 0, 0.4883], ["F", "8j", -0.0232, 0.2439, 0.1531]], "relaxed_in": "r²SCAN+rVV10", "starting_structure": "a calculated one from the Alexandria database"}, "ground_state": {"method": "r²SCAN+rVV10", "program": "dft", "energy_above_hull_meV_per_atom": 157}, "notes_on_the_results": {"notes": ["By their coarse meshes of k-points, the list's energies can be several meV off.", "The crystal's relaxation moved far from the starting structure.", "The magnetic order is undecided, since the lowest states are too close to rank with confidence. One of them has opposed spins and no net moment, and the values are for another.", "No state is clearly lower than this one, of those found from 21 collinear starts. The list's distances and energies, per Cu, are from rougher runs with fewer k-points, on the structure relaxed from parallel spins. With the two compared states relaxed and with the full k-points, the best other state lies 0.7 meV per Cu lower. That is so slight that parallel spins are shown by convention. The list leaves out further states, from +1.3 up."]}}